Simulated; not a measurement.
{"formula": "MgAu2Al2", "space_group": "Pmmn", "property": "plasma frequency and Fermi velocity", "method": {"name": "r²SCAN", "program": "The DFT code and BoltzTraP2 26.3.1", "known_error": "In our tests on 28 metals, its plasma frequencies missed the measured ones by 13% in the median and were mostly too high, most of all in the magnets Fe and FeSn, at 1.7 and 2.6 times the measured."}, "notes": ["BoltzTraP2 interpolated the bands from 1331 irreducible k-points. The sums over the Fermi surface are at 300 K, without spin–orbit coupling. The plasma frequency is Drude's, unscreened. All electrons are taken to have one mean free path λ, which isn't calculated. Correlations that make electrons heavier are left out."], "values": {"plasma_frequency_eV": 6.57, "rms_fermi_velocity_1e5_m_per_s": 10.8, "resistivity_times_mean_free_path_1e-16_ohm_m2": 12.9, "lowest_plasma_frequency_eV": 4.88, "highest_plasma_frequency_eV": 7.4, "resistivity_times_mean_free_path_along_best_axis_1e-16_ohm_m2": 10.3, "resistivity_times_mean_free_path_along_worst_axis_1e-16_ohm_m2": 22.3}, "structure": {"origin_choice": 2, "cell": {"a": 4.402, "b": 4.446, "c": 9.202}, "sites": [["Mg", "2a", 0.25, 0.25, 0.1841], ["Au", "2b", 0.25, 0.75, 0.3482], ["Au", "2b", 0.25, 0.75, 0.9881], ["Al", "2a", 0.25, 0.25, 0.5073], ["Al", "2a", 0.25, 0.25, 0.8221]], "relaxed_in": "r²SCAN", "starting_structure": "a calculated one from the Alexandria database"}, "ground_state": {"method": "r²SCAN", "program": "dft", "energy_above_hull_meV_per_atom": 40, "magnetic_order": "none"}, "notes_on_the_results": {"notes": ["The plasma frequency is 7.40 eV along a, 7.13 along b and 4.88 along c, with a root mean square of 6.57. On their own k-mesh, these sums have 0.26 states per eV and atom at the Fermi level.", "The resistivity times λ is 10.3 × 10⁻¹⁶ Ω m² along a, 11.0 along b and 22.3 along c, with a harmonic mean of 12.9."]}, "run_times": {"this_property": ["r²SCAN single point with band energies, 7 runs (10 atoms, 252 k-points): from 8 s (bands at 90 k-points) to 21 s (bands at 1,331 k-points) on 16 vCPUs (AMD EPYC), summing to 89 s.", "BoltzTraP2, band interpolation and Boltzmann transport, 4 runs (10 atoms, 6 bands): from 11 s (90 irreducible k-points) to 16 s (1,331 irreducible k-points) on 4 vCPUs (AMD EPYC), summing to 54 s.", "Together these used 27 vCPU-minutes."]}}